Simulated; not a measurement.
{"material": "amorphous Zr₀.₉Hf₀.₁O₂ on monolayer MoTe₂", "family": "amorphous insulators on monolayer channels", "design": {"channel": "MoTe2", "host": "Zr", "guest": "Hf", "share": 0.1, "nitrogen": 0}, "what": "one periodic stack of amorphous Zr₀.₉Hf₀.₁O₂ and monolayer MoTe₂, with two interfaces", "formula": "Hf5Mo12Zr41H8O96Te24", "method": "A stack is periodic, with one perfect trigonal prismatic sheet of 12 formula units between the two faces of a film of the insulator. The film was melted and quenched alone by the learned potential PET-MAD, with every mass set to 25 u, and four hydrogens on each face, which extra anions balance (two H₂O in an oxide). Restraints kept it within 21 Å, the anions apart, and each hydrogen on an anion near its face. That potential, with D3's dispersion, laid the sheet on the film and set the stack's height. Then r²SCAN+rVV10 relaxed its atoms for up to about eight steps at Γ, and r²SCAN at one other k-point lined up the sheet and the film's middle by the potentials at their atoms. The insulator's edges are medians over 6 cells of the glass alone, which PET-MAD quenched and r²SCAN relaxed. They are from PBE0 with 1/ε∞ of exact exchange, in one snapshot of PET-MAD's zero-point and 300 K vibrations. The sheet is cut from the 2H crystal, as r²SCAN+rVV10 relaxes that. Its edges are the free sheet's in HSE06, each moved as spin–orbit coupling moves r²SCAN's. The code is our DFT code, but for the crystal, the spin–orbit shifts and the glass's ε∞, which are VASP's.", "check_against_measurements": {"summary": "This method failed its check, against 20 barriers for holes by photoemission on MoS₂ and WS₂ of one or more layers. A change of insulator was 1.31 eV off (root mean square), where 0.5 was allowed and predicting no change gives 1.28. The values were 1.0 eV off, and the worst, one each of TiO₂ and ZnO, 2.5 eV. Three changes of channel on silica were 0.95 eV off, against 0.57. Six conduction edges by internal photoemission were from 0.4 eV too low to 1.4 eV too high. These figures are from before hydrogen was tethered to the anions in the melt. The channel's gap, which the barrier for electrons subtracts, is unchecked, as are the density, the permittivity and the bonds.", "properties": {}}, "caveats": ["The barriers rest on the dipoles of the film's faces, which the potential and the assumed amount of hydrogen set, and the standard errors leave that out. The potential feels no long-range field, and nothing keeps a film unpolarised. So a stack's barriers are for the film's middle, between faces whose own can differ by 2 eV. An insulator that is grown on a sheet may meet it quite differently, and its screening of the sheet's gap isn't included.", "A stack has a gap if r²SCAN gives it over 0.3 eV at its one k-point. The others are averaged in, and the mean is unsound if they are the majority.", "By our own rule, a cell is partly crystallised if its cations' strongest Bragg peak is over half a perfect crystal's. Glassy ones have 0.15 to 0.4 of it, and some lie between.", "The hybrid's gaps of these glasses can miss those of real films by about 2 eV either way. Silica's is 9.9 eV against a measured 8.9 (Afanas'ev and Stesmans, 2000).", "The quick quench leaves defects in some films, such as molecules of water, or silicon with under four anions."], "this_stack": {"electron_barrier_ev": 1.031, "hole_barrier_ev": 3.17, "r2scan_gap_at_one_k_point_ev": 1.523}, "mean_of_all_stacks": {"electron_barrier_ev": 1.371, "hole_barrier_ev": 2.832, "percent_with_a_gap": 100.0}, "partly_crystallised": false, "strongest_bragg_peak_of_the_cations": 0.281, "closest_pair_across_without_hydrogen": {"atoms": "Te–O", "angstrom": 3.12}, "hydrogens_on_no_anion": 0, "oxygens_with_two_or_more_hydrogens": 0, "quench_ps": 14.1, "structure_from_learned_potential": {"lattice_angstrom": [[12.271, 0.0, 0.0], [-6.135, 10.627, 0.0], [0.0, 0.0, 25.122]], "sites_fractional": [["Mo", 0.1617, 0.6694, 0.0553], ["Te", 0.8292, 0.3366, 0.9831], ["Te", 0.826, 0.3363, 0.1252], ["Mo", 0.3294, 0.0038, 0.0546], ["Te", 0.9971, 0.6713, 0.9831], ["Te", 0.9956, 0.6692, 0.1266], ["Mo", 0.1631, 0.1712, 0.0549], ["Te", 0.8331, 0.8381, 0.9842], ["Te", 0.8311, 0.8385, 0.1267], ["Mo", 0.3292, 0.5028, 0.0551], ["Te", 0.9968, 0.1716, 0.9833], ["Te", 0.9962, 0.1699, 0.1271], ["Mo", 0.4972, 0.8372, 0.0547], ["Te", 0.1591, 0.5001, 0.9853], ["Te", 0.1621, 0.5027, 0.1267], ["Mo", 0.4958, 0.3369, 0.0542], ["Te", 0.163, 0.0041, 0.9833], ["Te", 0.1643, 0.0052, 0.1265], ["Mo", 0.6647, 0.6718, 0.0555], ["Te", 0.3291, 0.3377, 0.9825], ["Te", 0.3301, 0.337, 0.1262], ["Mo", 0.8309, 0.005, 0.0549], ["Te", 0.4978, 0.6697, 0.9842], ["Te", 0.4965, 0.6707, 0.1262], ["Mo", 0.6614, 0.1692, 0.0538], ["Te", 0.3288, 0.8354, 0.9833], ["Te", 0.33, 0.837, 0.1259], ["Mo", 0.8295, 0.5046, 0.0542], ["Te", 0.4944, 0.1692, 0.9825], ["Te", 0.4961, 0.1703, 0.1256], ["Mo", 0.9984, 0.8379, 0.0557], ["Te", 0.6629, 0.5058, 0.9834], ["Te", 0.6625, 0.5031, 0.126], ["Mo", 0.9936, 0.3348, 0.056], ["Te", 0.6636, 0.0024, 0.9824], ["Te", 0.6631, 0.0044, 0.1259], ["O", 0.6627, 0.6919, 0.6345], ["Zr", 0.3902, 0.1283, 0.7381], ["O", 0.1437, 0.3029, 0.3007], ["O", 0.3708, 0.1156, 0.6545], ["O", 0.4286, 0.4831, 0.6662], ["O", 0.143, 0.9039, 0.6812], ["O", 0.5418, 0.3063, 0.7506], ["O", 0.7519, 0.5476, 0.5076], ["O", 0.0881, 0.3255, 0.4058], ["Zr", 0.2146, 0.3237, 0.4636], ["O", 0.7027, 0.8097, 0.4235], ["Zr", 0.3101, 0.6266, 0.5181], ["O", 0.793, 0.2358, 0.4899], ["O", 0.4887, 0.7511, 0.4945], ["Zr", 0.9203, 0.0564, 0.7242], ["O", 0.1971, 0.9123, 0.5837], ["O", 0.3659, 0.6636, 0.7965], ["O", 0.566, 0.2747, 0.5307], ["O", 0.487, 0.5241, 0.8196], ["Zr", 0.7672, 0.7119, 0.4685], ["O", 0.6218, 0.3819, 0.6245], ["O", 0.2741, 0.4383, 0.525], ["O", 0.0612, 0.7539, 0.4894], ["Zr", 0.1559, 0.0509, 0.6214], ["O", 0.868, 0.3564, 0.3594], ["Zr", 0.9232, 0.3525, 0.7598], ["Zr", 0.5331, 0.1875, 0.6065], ["O", 0.7961, 0.9976, 0.5199], ["Zr", 0.2541, 0.8768, 0.5118], ["Zr", 0.5973, 0.1711, 0.4777], ["Zr", 0.6745, 0.0595, 0.6611], ["O", 0.1383, 0.6803, 0.6489], ["O", 0.3111, 0.2544, 0.7357], ["Hf", 0.9794, 0.0498, 0.4968], ["O", 0.2661, 0.7383, 0.4599], ["Zr", 0.5756, 0.7137, 0.8168], ["O", 0.7893, 0.4091, 0.7719], ["Zr", 0.7133, 0.5766, 0.5873], ["O", 0.8639, 0.6662, 0.4147], ["O", 0.9113, 0.0937, 0.4224], ["O", 0.7977, 0.5935, 0.6609], ["O", 0.3369, 0.9365, 0.7266], ["O", 0.6648, 0.3602, 0.4327], ["O", 0.9343, 0.8853, 0.461], ["O", 0.4814, 0.9861, 0.6272], ["O", 0.0993, 0.0172, 0.37], ["O", 0.9869, 0.8006, 0.8382], ["Hf", 0.1492, 0.1509, 0.8141], ["O", 0.9121, 0.4609, 0.6877], ["O", 0.4433, 0.5953, 0.3459], ["Zr", 0.1062, 0.8685, 0.7654], ["Zr", 0.3566, 0.4214, 0.5926], ["O", 0.7669, 0.754, 0.5462], ["O", 0.5847, 0.3552, 0.8713], ["Zr", 0.642, 0.2834, 0.8152], ["O", 0.3372, 0.7979, 0.562], ["Hf", 0.8724, 0.8907, 0.8399], ["O", 0.6471, 0.2124, 0.6727], ["Zr", 0.1825, 0.3147, 0.6976], ["Zr", 0.2965, 0.8687, 0.6491], ["O", 0.7398, 0.4862, 0.3227], ["Zr", 0.7615, 0.7173, 0.7103], ["Zr", 0.8643, 0.1981, 0.558], ["O", 0.0201, 0.2387, 0.5081], ["O", 0.3961, 0.6178, 0.5897], ["O", 0.2025, 0.7685, 0.7909], ["O", 0.582, 0.5761, 0.4452], ["O", 0.5596, 0.6842, 0.732], ["Zr", 0.9814, 0.5793, 0.5169], ["O", 0.243, 0.0512, 0.7926], ["O", 0.9145, 0.6137, 0.5827], ["O", 0.3594, 0.0948, 0.3369], ["O", 0.7555, 0.7501, 0.7881], ["O", 0.3832, 0.2985, 0.4595], ["O", 0.8437, 0.0866, 0.6245], ["Zr", 0.8138, 0.485, 0.3904], ["O", 0.0621, 0.2159, 0.7656], ["Hf", 0.0507, 0.1555, 0.3612], ["O", 0.5798, 0.9573, 0.7248], ["O", 0.2521, 0.2764, 0.379], ["O", 0.0781, 0.1181, 0.6744], ["Zr", 0.9093, 0.2911, 0.4269], ["O", 0.8112, 0.1525, 0.7266], ["Zr", 0.0617, 0.4791, 0.6364], ["Zr", 0.4958, 0.6928, 0.6569], ["O", 0.2683, 0.2293, 0.5975], ["O", 0.94, 0.4703, 0.4491], ["O", 0.3773, 0.7576, 0.6849], ["Zr", 0.6812, 0.0477, 0.7922], ["O", 0.0015, 0.9672, 0.7666], ["Zr", 0.5613, 0.4158, 0.483], ["O", 0.5287, 0.4794, 0.5545], ["O", 0.7227, 0.1331, 0.3945], ["O", 0.6673, 0.1236, 0.5769], ["O", 0.342, 0.8566, 0.3393], ["Zr", 0.4643, 0.447, 0.7462], ["Zr", 0.4013, 0.8222, 0.763], ["O", 0.0422, 0.3627, 0.7], ["O", 0.9014, 0.1228, 0.3173], ["Zr", 0.5084, 0.688, 0.4152], ["O", 0.4339, 0.0328, 0.5279], ["Zr", 0.5262, 0.9204, 0.5522], ["O", 0.6504, 0.5284, 0.7303], ["O", 0.5477, 0.8768, 0.8203], ["O", 0.0273, 0.0466, 0.868], ["O", 0.7745, 0.2256, 0.8238], ["O", 0.5931, 0.0015, 0.4807], ["O", 0.0047, 0.0105, 0.5715], ["Hf", 0.8045, 0.8915, 0.6041], ["Zr", 0.4967, 0.0096, 0.3591], ["O", 0.1839, 0.5573, 0.3401], ["O", 0.8676, 0.3011, 0.2466], ["O", 0.7824, 0.9002, 0.6893], ["O", 0.2346, 0.3161, 0.8486], ["O", 0.3103, 0.5782, 0.8924], ["O", 0.0674, 0.4502, 0.8071], ["O", 0.4716, 0.1165, 0.4185], ["O", 0.607, 0.0886, 0.2981], ["O", 0.9257, 0.3669, 0.5872], ["O", 0.5473, 0.8758, 0.3895], ["Zr", 0.2984, 0.1369, 0.4075], ["O", 0.6154, 0.8741, 0.6123], ["Zr", 0.7209, 0.4172, 0.6955], ["Zr", 0.2219, 0.7116, 0.3794], ["O", 0.9478, 0.7252, 0.7321], ["Zr", 0.0462, 0.8459, 0.4142], ["O", 0.7038, 0.8037, 0.876], ["Zr", 0.7909, 0.1968, 0.3101], ["Zr", 0.2667, 0.4609, 0.3531], ["O", 0.0753, 0.729, 0.3692], ["O", 0.8167, 0.0006, 0.7986], ["O", 0.5258, 0.105, 0.7925], ["O", 0.2896, 0.4526, 0.7478], ["O", 0.915, 0.8304, 0.6398], ["O", 0.1518, 0.1362, 0.464], ["Zr", 0.9908, 0.7186, 0.653], ["O", 0.1255, 0.5696, 0.5472], ["Zr", 0.243, 0.4764, 0.8234], ["O", 0.314, 0.5311, 0.4337], ["O", 0.2259, 0.9617, 0.4444], ["O", 0.1882, 0.4087, 0.6279], ["Zr", 0.7139, 0.9792, 0.435], ["H", 0.6933, 0.4924, 0.2935], ["H", 0.3022, 0.0591, 0.3075], ["H", 0.0857, 0.3082, 0.2763], ["H", 0.8931, 0.385, 0.2354], ["H", 0.3364, 0.6655, 0.887], ["H", 0.1574, 0.6887, 0.8091], ["H", 0.935, 0.7106, 0.8342], ["H", 0.5506, 0.411, 0.868]]}, "structure_after_r2scan": {"lattice_angstrom": [[12.271, 0.0, 0.0], [-6.135, 10.627, 0.0], [0.0, 0.0, 25.122]], "sites_fractional": [["Mo", 0.181, 0.7329, 0.0581], ["Te", 0.8495, 0.401, 0.9851], ["Te", 0.8497, 0.4036, 0.1254], ["Mo", 0.3499, 0.0692, 0.058], ["Te", 0.0187, 0.7355, 0.9848], ["Te", 0.015, 0.7346, 0.1288], ["Mo", 0.1824, 0.2334, 0.0563], ["Te", 0.8514, 0.9002, 0.986], ["Te", 0.8504, 0.902, 0.1267], ["Mo", 0.3495, 0.5695, 0.0574], ["Te", 0.0184, 0.2359, 0.9835], ["Te", 0.0169, 0.2343, 0.1282], ["Mo", 0.5188, 0.9014, 0.0573], ["Te", 0.1823, 0.5689, 0.9861], ["Te", 0.182, 0.5664, 0.1295], ["Mo", 0.5187, 0.4006, 0.0566], ["Te", 0.1862, 0.0691, 0.9845], ["Te", 0.1832, 0.0688, 0.1291], ["Mo", 0.681, 0.7326, 0.0563], ["Te", 0.351, 0.4026, 0.9857], ["Te", 0.3505, 0.4008, 0.1276], ["Mo", 0.8513, 0.0706, 0.0557], ["Te", 0.5149, 0.7344, 0.9854], ["Te", 0.5172, 0.7346, 0.1291], ["Mo", 0.6812, 0.2322, 0.0564], ["Te", 0.3496, 0.9009, 0.9869], ["Te", 0.3505, 0.901, 0.1288], ["Mo", 0.8496, 0.5712, 0.0557], ["Te", 0.5146, 0.2317, 0.9853], ["Te", 0.518, 0.2349, 0.1292], ["Mo", 0.0204, 0.9025, 0.0566], ["Te", 0.6819, 0.5679, 0.9838], ["Te", 0.6834, 0.5683, 0.1282], ["Mo", 0.0179, 0.4007, 0.0565], ["Te", 0.6825, 0.0669, 0.9842], ["Te", 0.6852, 0.0686, 0.1284], ["O", 0.6675, 0.6843, 0.6345], ["Zr", 0.3821, 0.1086, 0.7364], ["O", 0.1454, 0.2883, 0.2981], ["O", 0.367, 0.0964, 0.6514], ["O", 0.4412, 0.4815, 0.6642], ["O", 0.1411, 0.8899, 0.6836], ["O", 0.5356, 0.2867, 0.7478], ["O", 0.7456, 0.5351, 0.5083], ["O", 0.0838, 0.3109, 0.403], ["Zr", 0.2105, 0.3125, 0.4621], ["O", 0.6985, 0.7968, 0.4231], ["Zr", 0.307, 0.6131, 0.5181], ["O", 0.7891, 0.2246, 0.4882], ["O", 0.4849, 0.7393, 0.4934], ["Zr", 0.9079, 0.0324, 0.7331], ["O", 0.1914, 0.8961, 0.5836], ["O", 0.3534, 0.6384, 0.789], ["O", 0.5586, 0.2597, 0.5302], ["O", 0.4714, 0.5005, 0.8137], ["Zr", 0.7626, 0.6997, 0.4689], ["O", 0.6213, 0.3692, 0.6236], ["O", 0.268, 0.4226, 0.5251], ["O", 0.0567, 0.7373, 0.489], ["Zr", 0.1338, 0.0218, 0.6252], ["O", 0.8618, 0.3423, 0.3586], ["Zr", 0.9185, 0.3313, 0.7589], ["Zr", 0.531, 0.172, 0.6056], ["O", 0.7921, 0.9869, 0.517], ["Zr", 0.2493, 0.8622, 0.5119], ["Zr", 0.5937, 0.1591, 0.4771], ["Zr", 0.6707, 0.0437, 0.6609], ["O", 0.1344, 0.6685, 0.6488], ["O", 0.3055, 0.2307, 0.7299], ["Hf", 0.9752, 0.0386, 0.4939], ["O", 0.2606, 0.7221, 0.4597], ["Zr", 0.5632, 0.6926, 0.8176], ["O", 0.784, 0.389, 0.7696], ["Zr", 0.7065, 0.5614, 0.5878], ["O", 0.8572, 0.653, 0.415], ["O", 0.9072, 0.0785, 0.42], ["O", 0.7949, 0.5833, 0.661], ["O", 0.3387, 0.9219, 0.7248], ["O", 0.662, 0.3495, 0.4328], ["O", 0.9319, 0.8717, 0.4611], ["O", 0.4817, 0.9727, 0.6264], ["O", 0.0942, 0.0036, 0.3705], ["O", 0.9863, 0.7901, 0.8427], ["Hf", 0.1376, 0.1272, 0.8182], ["O", 0.9123, 0.4505, 0.6876], ["O", 0.4401, 0.5834, 0.3454], ["Zr", 0.0939, 0.8483, 0.769], ["Zr", 0.3505, 0.4114, 0.5946], ["O", 0.7635, 0.7432, 0.5461], ["O", 0.5817, 0.3524, 0.8658], ["Zr", 0.6369, 0.2702, 0.8144], ["O", 0.335, 0.7851, 0.5612], ["Hf", 0.8591, 0.8686, 0.8465], ["O", 0.6479, 0.199, 0.6713], ["Zr", 0.1678, 0.281, 0.6923], ["Zr", 0.2946, 0.8569, 0.6478], ["O", 0.7355, 0.474, 0.3228], ["Zr", 0.7506, 0.6972, 0.7136], ["Zr", 0.8592, 0.1854, 0.5562], ["O", 0.0145, 0.2281, 0.5042], ["O", 0.3979, 0.6067, 0.5878], ["O", 0.1926, 0.7483, 0.7887], ["O", 0.5768, 0.5637, 0.4459], ["O", 0.5617, 0.6808, 0.7312], ["Zr", 0.9762, 0.5625, 0.5173], ["O", 0.234, 0.0317, 0.7919], ["O", 0.9092, 0.5984, 0.5827], ["O", 0.3506, 0.0768, 0.3369], ["O", 0.7471, 0.7337, 0.7908], ["O", 0.3787, 0.2859, 0.4588], ["O", 0.8364, 0.0734, 0.6216], ["Zr", 0.812, 0.4735, 0.3897], ["O", 0.0565, 0.1939, 0.7666], ["Hf", 0.0474, 0.1434, 0.3586], ["O", 0.5762, 0.9381, 0.7241], ["O", 0.2483, 0.2632, 0.3783], ["O", 0.0547, 0.0811, 0.679], ["Zr", 0.905, 0.2766, 0.4252], ["O", 0.8015, 0.129, 0.7289], ["Zr", 0.0581, 0.4653, 0.6372], ["Zr", 0.4975, 0.6831, 0.656], ["O", 0.2428, 0.2245, 0.6165], ["O", 0.9383, 0.4576, 0.4477], ["O", 0.3743, 0.7432, 0.6812], ["Zr", 0.6678, 0.0292, 0.7936], ["O", 0.9903, 0.9449, 0.7742], ["Zr", 0.5564, 0.4031, 0.4831], ["O", 0.5219, 0.4626, 0.5549], ["O", 0.7198, 0.121, 0.3937], ["O", 0.6631, 0.1117, 0.5744], ["O", 0.3295, 0.8365, 0.3413], ["Zr", 0.4532, 0.4202, 0.7421], ["Zr", 0.3932, 0.8009, 0.7604], ["O", 0.0233, 0.3272, 0.6952], ["O", 0.9001, 0.1198, 0.3165], ["Zr", 0.5043, 0.675, 0.4146], ["O", 0.4295, 0.0183, 0.5277], ["Zr", 0.524, 0.9071, 0.5509], ["O", 0.6442, 0.51, 0.7307], ["O", 0.5334, 0.854, 0.8195], ["O", 0.0115, 0.0319, 0.8715], ["O", 0.767, 0.2084, 0.8235], ["O", 0.5877, 0.989, 0.4791], ["O", 0.0027, 0.0109, 0.5694], ["Hf", 0.8078, 0.8825, 0.6035], ["Zr", 0.4849, 0.9908, 0.3594], ["O", 0.1779, 0.538, 0.3395], ["O", 0.84, 0.2837, 0.2449], ["O", 0.7896, 0.8852, 0.6877], ["O", 0.2331, 0.2951, 0.8477], ["O", 0.3273, 0.5608, 0.8856], ["O", 0.0659, 0.4301, 0.8033], ["O", 0.4656, 0.1026, 0.4186], ["O", 0.5954, 0.0691, 0.2992], ["O", 0.9253, 0.3557, 0.585], ["O", 0.5426, 0.8618, 0.3887], ["Zr", 0.2931, 0.1227, 0.4077], ["O", 0.6151, 0.8624, 0.6113], ["Zr", 0.7194, 0.4039, 0.6946], ["Zr", 0.2112, 0.689, 0.3802], ["O", 0.938, 0.7165, 0.731], ["Zr", 0.0409, 0.8297, 0.4139], ["O", 0.6862, 0.7751, 0.8781], ["Zr", 0.7804, 0.183, 0.3085], ["Zr", 0.2651, 0.4456, 0.3508], ["O", 0.0634, 0.7051, 0.3707], ["O", 0.8012, 0.9774, 0.8041], ["O", 0.5215, 0.0896, 0.7922], ["O", 0.2783, 0.4205, 0.7425], ["O", 0.9383, 0.8343, 0.6308], ["O", 0.1501, 0.1254, 0.4642], ["Zr", 0.9875, 0.706, 0.6523], ["O", 0.1234, 0.559, 0.5468], ["Zr", 0.2439, 0.454, 0.8196], ["O", 0.3089, 0.5176, 0.4326], ["O", 0.2202, 0.9468, 0.4445], ["O", 0.1934, 0.4119, 0.6313], ["Zr", 0.7092, 0.966, 0.4337], ["H", 0.7175, 0.4654, 0.2854], ["H", 0.2947, 0.0413, 0.3069], ["H", 0.0899, 0.2932, 0.2722], ["H", 0.874, 0.3558, 0.2216], ["H", 0.3322, 0.6408, 0.8905], ["H", 0.1505, 0.6648, 0.8041], ["H", 0.9777, 0.7216, 0.8645], ["H", 0.5424, 0.404, 0.8642]]}, "definitions": "The barrier for holes is the channel's valence edge less the insulator's, and that for electrons is the insulator's conduction edge less the channel's. By our own rule, the glass's valence edge passes over one filled level for every 20 anions, which in oxides usually puts it 0.2 to 0.7 eV under the highest, and with nitrogen can put it further. Its conduction edge passes over up to as many empty levels that are spread over fewer than ten atoms.", "run_times": ["r²SCAN and HSE06 on the channel in our DFT code, 2 runs (3 to 12 atoms): 17 to 235 s each on 16 vCPUs (AMD EPYC, Intel Xeon).", "melt, quench and vibrations of the glass with PET-MAD, 6 runs (99 atoms): 2,124 to 2,845 s each on 4 vCPUs (AMD EPYC).", "r²SCAN relaxation of the glass in our DFT code, 6 runs (99 atoms): 138 to 307 s each on 16 vCPUs (AMD EPYC).", "levels of the glass in our DFT code, once with HSE06 and twice with dielectric-dependent PBE0, 6 runs (99 atoms): 221 to 571 s each on 16 vCPUs (AMD EPYC, Intel Xeon).", "melt and quench of the film with PET-MAD, 16 runs (150 atoms): 2,402 to 4,695 s each on 4 vCPUs (AMD EPYC).", "relaxation of the sheet on the film with PET-MAD and D3, 16 runs (186 atoms): 472 to 1,298 s each on 4 vCPUs (AMD EPYC).", "r²SCAN+rVV10 relaxation of the stack in our DFT code, 16 runs (186 atoms): 109 to 322 s each on 16 vCPUs (AMD EPYC, Intel Xeon)."]}